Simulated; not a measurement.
{"series": "A metal's adatom takes a ligand from the terrace and desorbs (the metal and its face: Cu on Cu(111); the element that it takes: I; its other ligands, which are O atoms: 0; the atoms of that element on the cell's terrace: 1)", "what_changes": "the atoms of that element that it already has", "about": "These values are gathered from the members' own records, and the series may have further members that aren't given here. A pair of members is compared in the methods that have both. The methods disagree on it if two put it in opposite orders, each by more than any stated margin, and it's otherwise too close to tell if one is within that margin. Signs are counted likewise. A percentage is null where the mean size is within the margin. Agreement between methods doesn't show that they're right.", "quantities": [{"quantity": "the barrier to the ligand's uptake, from the lowest earlier minimum, in eV", "methods_and_checks": ["Plane-wave PAW DFT on slabs in the DFT code, with no zero-point terms. A learned potential proposed the structures, r²SCAN+rVV10 converged them, and any other method is a single point on those. This sort of step hasn't been checked against measurements. In a related check of 14 measured bonds of H, O, Cl and I atoms to metals, r²SCAN+rVV10 overbound by a mean 12% (28% in the four with a halogen), where RPBE erred by 5%. RPBE has no dispersion term, so can put a state that dispersion binds, as it does a large adsorbed molecule, far too high. The methods' agreement is therefore also counted without it. Each member's path starts from just one arrangement. So a difference of several tenths of an eV, or as much as a barrier itself, may only reflect the side from which the ligand comes, or a missed path."], "members": [{"member": "0", "note": "The barrier counts from before a move of 1.4 Å to the path's start, whose own saddle wasn't located.", "r²SCAN+rVV10": 0.04, "rev-vdW-DF2": 0.04, "RPBE": 0.03}, {"member": "1", "note": "Its own record lists a doubt.", "r²SCAN+rVV10": 0.08, "rev-vdW-DF2": 0.08, "RPBE": 0.07}], "agreement": {"margin": 0.03, "all methods but RPBE": {"on_each_member's_sign": {"agree": 2, "disagree": 0}, "on_each_pair's_order": {"agree": 1, "disagree": 0}}, "all methods": {"on_each_member's_sign": {"agree": 1, "disagree": 0, "too_close_to_tell": 1}, "on_each_pair's_order": {"agree": 1, "disagree": 0}}, "rev-vdW-DF2 against r²SCAN+rVV10": {"on_each_member's_sign": {"agree": 2, "disagree": 0}, "on_each_pair's_order": {"agree": 1, "disagree": 0}, "mean_difference": 0.0, "mean_absolute_difference_as_percent_of_the_mean_size": 0.0, "mean_absolute_difference_in_changes_between_members_as_percent_of_their_mean_size": 0.0}, "RPBE against r²SCAN+rVV10": {"on_each_member's_sign": {"agree": 1, "disagree": 0, "too_close_to_tell": 1}, "on_each_pair's_order": {"agree": 1, "disagree": 0}, "mean_difference": -0.01, "mean_absolute_difference_as_percent_of_the_mean_size": 16.7, "mean_absolute_difference_in_changes_between_members_as_percent_of_their_mean_size": 0.0}}}, {"quantity": "the reaction energy of the ligand's uptake, to the lowest adsorbed product found, in eV", "methods_and_checks": ["Plane-wave PAW DFT on slabs in the DFT code, with no zero-point terms. A learned potential proposed the structures, r²SCAN+rVV10 converged them, and any other method is a single point on those. This sort of step hasn't been checked against measurements. In a related check of 14 measured bonds of H, O, Cl and I atoms to metals, r²SCAN+rVV10 overbound by a mean 12% (28% in the four with a halogen), where RPBE erred by 5%. RPBE has no dispersion term, so can put a state that dispersion binds, as it does a large adsorbed molecule, far too high. The methods' agreement is therefore also counted without it."], "members": [{"member": "0", "r²SCAN+rVV10": -0.1, "rev-vdW-DF2": -0.08, "RPBE": -0.11}, {"member": "1", "note": "Its own record lists a doubt.", "r²SCAN+rVV10": -0.17, "rev-vdW-DF2": -0.16, "RPBE": -0.19}], "agreement": {"margin": 0.03, "all methods but RPBE": {"on_each_member's_sign": {"agree": 2, "disagree": 0}, "on_each_pair's_order": {"agree": 1, "disagree": 0}}, "all methods": {"on_each_member's_sign": {"agree": 2, "disagree": 0}, "on_each_pair's_order": {"agree": 1, "disagree": 0}}, "rev-vdW-DF2 against r²SCAN+rVV10": {"on_each_member's_sign": {"agree": 2, "disagree": 0}, "on_each_pair's_order": {"agree": 1, "disagree": 0}, "mean_difference": 0.015, "mean_absolute_difference_as_percent_of_the_mean_size": 11.1, "mean_absolute_difference_in_changes_between_members_as_percent_of_their_mean_size": 14.3}, "RPBE against r²SCAN+rVV10": {"on_each_member's_sign": {"agree": 2, "disagree": 0}, "on_each_pair's_order": {"agree": 1, "disagree": 0}, "mean_difference": -0.015, "mean_absolute_difference_as_percent_of_the_mean_size": 11.1, "mean_absolute_difference_in_changes_between_members_as_percent_of_their_mean_size": 14.3}}}, {"quantity": "the desorption energy of the lowest adsorbed product found, in eV", "methods_and_checks": ["Plane-wave PAW DFT on slabs in the DFT code, with no zero-point terms. A learned potential proposed the structures, r²SCAN+rVV10 converged them, and any other method is a single point on those. This sort of step hasn't been checked against measurements. In a related check of 14 measured bonds of H, O, Cl and I atoms to metals, r²SCAN+rVV10 overbound by a mean 12% (28% in the four with a halogen), where RPBE erred by 5%. RPBE has no dispersion term, so can put a state that dispersion binds, as it does a large adsorbed molecule, far too high. The methods' agreement is therefore also counted without it."], "members": [{"member": "0", "r²SCAN+rVV10": 3.11, "rev-vdW-DF2": 2.58, "RPBE": 1.66}, {"member": "1", "note": "Its own record lists a doubt.", "r²SCAN+rVV10": 3.95, "rev-vdW-DF2": 3.31, "RPBE": 1.94}], "agreement": {"margin": 0.03, "all methods but RPBE": {"on_each_member's_sign": {"agree": 2, "disagree": 0}, "on_each_pair's_order": {"agree": 1, "disagree": 0}}, "all methods": {"on_each_member's_sign": {"agree": 2, "disagree": 0}, "on_each_pair's_order": {"agree": 1, "disagree": 0}}, "rev-vdW-DF2 against r²SCAN+rVV10": {"on_each_member's_sign": {"agree": 2, "disagree": 0}, "on_each_pair's_order": {"agree": 1, "disagree": 0}, "mean_difference": -0.585, "mean_absolute_difference_as_percent_of_the_mean_size": 16.6, "mean_absolute_difference_in_changes_between_members_as_percent_of_their_mean_size": 13.1}, "RPBE against r²SCAN+rVV10": {"on_each_member's_sign": {"agree": 2, "disagree": 0}, "on_each_pair's_order": {"agree": 1, "disagree": 0}, "mean_difference": -1.73, "mean_absolute_difference_as_percent_of_the_mean_size": 49.0, "mean_absolute_difference_in_changes_between_members_as_percent_of_their_mean_size": 66.7}}}, {"quantity": "the reaction energy, to the product in the gas, in eV", "methods_and_checks": ["Plane-wave PAW DFT on slabs in the DFT code, with no zero-point terms. A learned potential proposed the structures, r²SCAN+rVV10 converged them, and any other method is a single point on those. This sort of step hasn't been checked against measurements. In a related check of 14 measured bonds of H, O, Cl and I atoms to metals, r²SCAN+rVV10 overbound by a mean 12% (28% in the four with a halogen), where RPBE erred by 5%. RPBE has no dispersion term, so can put a state that dispersion binds, as it does a large adsorbed molecule, far too high. The methods' agreement is therefore also counted without it."], "members": [{"member": "0", "r²SCAN+rVV10": 3.02, "rev-vdW-DF2": 2.5, "RPBE": 1.55}, {"member": "1", "note": "Its own record lists a doubt.", "r²SCAN+rVV10": 3.78, "rev-vdW-DF2": 3.14, "RPBE": 1.75}], "agreement": {"margin": 0.03, "all methods but RPBE": {"on_each_member's_sign": {"agree": 2, "disagree": 0}, "on_each_pair's_order": {"agree": 1, "disagree": 0}}, "all methods": {"on_each_member's_sign": {"agree": 2, "disagree": 0}, "on_each_pair's_order": {"agree": 1, "disagree": 0}}, "rev-vdW-DF2 against r²SCAN+rVV10": {"on_each_member's_sign": {"agree": 2, "disagree": 0}, "on_each_pair's_order": {"agree": 1, "disagree": 0}, "mean_difference": -0.58, "mean_absolute_difference_as_percent_of_the_mean_size": 17.1, "mean_absolute_difference_in_changes_between_members_as_percent_of_their_mean_size": 15.8}, "RPBE against r²SCAN+rVV10": {"on_each_member's_sign": {"agree": 2, "disagree": 0}, "on_each_pair's_order": {"agree": 1, "disagree": 0}, "mean_difference": -1.75, "mean_absolute_difference_as_percent_of_the_mean_size": 51.5, "mean_absolute_difference_in_changes_between_members_as_percent_of_their_mean_size": 73.7}}}]}